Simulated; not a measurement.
{"formula": "Fe2Ni8Al", "space_group": "C2/m", "property": "magnetic ground state among collinear orders", "method": {"name": "r²SCAN", "program": "dft", "known_error": "On metals of V to Ni other than oxides and halides in our tests, it told rightly whether a magnet has a net moment or is an antiferromagnet in 82 of 96, made strong magnets' net moments 14% too large on average, and gave moments to 13 of 22 that have no magnetic order. Its competing phases and elements may have used any of our builds. Put on one zero, their energies agreed within 0.13 meV per atom in nine of ten, but about one magnetic run in fifty ended in another state."}, "notes": ["The moments are spins alone, and a site's is that within a sphere whose radius is about 0.4 of its atom's shortest bond.", "A label such as Ni1 counts that element's sites, in the structure's order.", "Moments that are too large can reverse the polarisation's sign, as they do in iron.", "r²SCAN puts the magnetic metals Cr, Fe and Co too low in energy beside many of their compounds, so one that has been made can seem unstable, most of all where that element is among its competing phases.", "In our tests r²SCAN made most magnetic metals' net moments too large, a few by over half. A weak moment can be several times too large, and even a large one may not be real."], "caution": "Some of these results are doubtful; see the notes after them.", "structure": {"cell": {"a": 12.663, "b": 3.54, "c": 5.589, "beta": 105.85}, "sites": [["Fe", "4i", 0.2737, 0, 0.3525], ["Ni", "4i", 0.0922, 0, 0.4579], ["Ni", "4i", 0.1813, 0, 0.9096], ["Ni", "4i", 0.3612, 0, 0.814], ["Ni", "4i", 0.4548, 0, 0.2773], ["Al", "2a", 0, 0, 0]], "relaxed_in": "r²SCAN", "starting_structure": "a calculated one from the Alexandria database"}, "values": {"magnetic_order": "ferromagnetic", "kind_of_order_is_decided_in_this_method": true, "net_moment_μB_per_formula_unit": 10.37, "magnetisation_T": 1.0, "site_moments_μB": {"Fe": 3.07, "Ni1": 0.7, "Ni2": 0.65, "Ni3": 0.6, "Ni4": 0.54, "Al": -0.05}, "spin_polarisation_at_fermi_level_percent": -53, "list_of_orders": [{"order": "parallel spins", "energy_meV_per_magnetic_atom": 0}, {"order": "spins opposed in none of the Fe–Fe pairs at 2.60 Å, none at 4.21 Å and half at 5.51 Å", "energy_meV_per_magnetic_atom": 7.9}, {"order": "spins opposed in none of the Fe–Fe pairs at 2.60 Å, none at 4.21 Å and all at 5.51 Å", "energy_meV_per_magnetic_atom": 14.7}, {"order": "spins opposed in none of the Fe–Fe pairs at 2.60 Å, all at 4.21 Å and none at 5.51 Å", "energy_meV_per_magnetic_atom": 29}, {"order": "spins opposed in all of the Fe–Fe pairs at 2.60 Å, none at 4.21 Å and none at 5.51 Å", "energy_meV_per_magnetic_atom": 49}]}, "ground_state": {"method": "r²SCAN", "program": "dft", "energy_above_hull_meV_per_atom": 55}, "notes_on_the_results": {"notes": ["By their coarse meshes of k-points, the list's energies can be several meV off.", "The polarisation is averaged over about 0.1 eV, and is negative since it favours the minority spin.", "This is the lowest state found from 15 collinear starts. The list's distances and energies, per Fe or Ni atom, are from rougher runs with fewer k-points, on the structure relaxed from parallel spins. With the two compared states relaxed and with the full k-points, the best other state of short period (spins opposed in none of the pairs at 2.60 Å, none at 4.21 Å and all at 5.51 Å) lies 14.1 meV per Fe or Ni atom higher. An order that turns over less often, as with two layers up and two down, or unevenly, as with one spin in four, lies closer to parallel spins, at +7.9 meV per Fe or Ni atom in the rougher runs, but isn't counted as the best other state. The list leaves out further states, from +39 up."]}}